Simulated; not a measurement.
{"formula": "Na2LiIrO4", "space_group": "P2/m", "property": "phonon spectrum", "method": {"name": "harmonic phonons by finite displacements in r²SCAN", "program": "The DFT code for the forces and phonopy 4.13 for the interpolation, with our own scripts for the force constants and sums", "known_error": "In our tests of r²SCAN on magnetic insulators, mostly with a U, the highest optical frequency at Γ, without any longitudinal shift, was typically 1% from the measured one and at worst 35% (17 crystals), and the entropy, which lacks the spins' part, up to 22% too low (4)."}, "notes": ["The force constants are from frozen waves at 12 distinct wavevectors, on a superlattice that is at least 10 Å across.", "The LO–TO splitting is from Born charges and ε∞ found by perturbation theory with PBEsol+U, on the crystal as relaxed in PBEsol+U, with a U of 2.5 eV on Ir, so the longitudinal modes and the highest frequency are less sure than the rest.", "The optical frequencies at Γ are without the shift of the longitudinal modes.", "The sums over the modes are given whether or not the crystal survives to each temperature, and leave out anharmonicity, thermal expansion and the spins' part.", "An instability between the calculated wavevectors could be missed, as could a weak one to a uniform strain.", "The Debye temperature is that of a Debye spectrum with the same mean frequency, and can lie far from the usual one, which rests on the sound waves.", "The dispersion's lines are in the reciprocal axes of the conventional cell, and run from Γ up to the wave that doubles the primitive cell. A point with * is interpolated, which is least sure for the lowest branches, and can make a real mode imaginary. At ζ = 0 the longitudinal modes have their shift for that direction.", "Wavevectors q are in the reciprocal axes of the conventional cell.", "The values leave out spin–orbit coupling.", "The remaining notes are on the crystal's structure and ground state.", "With spin–orbit coupling a gap in r²SCAN is usually too narrow, so it needn't be nearer the real one than the gap without.", "The magnetic orders were compared without spin–orbit coupling, which is strong on Ir, and can change which is lowest.", "r²SCAN can choose the wrong magnetic order, or give one to a crystal that really has none."], "caution": "The crystal's structure or ground state is in some doubt; see the notes after the results.", "structure": {"cell": {"a": 5.176, "b": 3.139, "c": 5.478, "beta": 108.05}, "sites": [["Na", "1a", 0, 0, 0], ["Na", "1e", 0.5, 0.5, 0], ["Li", "1f", 0, 0.5, 0.5], ["Ir", "1g", 0.5, 0, 0.5], ["O", "2m", 0.2659, 0, 0.7076], ["O", "2n", 0.2815, 0.5, 0.301]], "relaxed_in": "r²SCAN", "starting_structure": "a calculated one from the Alexandria database"}, "values": {"has_imaginary_modes": false, "highest_frequency_cm-1": 714, "optical_frequencies_at_gamma_cm-1": [152, 153, 197, 197, 222, 233, 275, 278, 301, 304, 333, 351, 400, 437, 447, 499, 518, 529, 543, 645, 694], "highest_longitudinal_frequency_at_gamma_cm-1": 714, "frequencies_at_zone_boundary_cm-1": {"q = (1/2, 0, 0)": [64, 68, 114, 150, 164, 192, 218, 218, 231, 261, 291, 304, 333, 347, 380, 390, 452, 476, 494, 533, 539, 541, 684, 693], "q = (0, 0, 1/2)": [70, 71, 118, 127, 145, 188, 215, 232, 233, 272, 290, 306, 323, 332, 342, 395, 439, 462, 496, 526, 530, 551, 692, 696], "q = (1/2, 0, 1/2)": [80, 94, 119, 145, 155, 183, 187, 220, 228, 264, 299, 306, 334, 336, 391, 418, 438, 441, 496, 532, 539, 558, 675, 701], "q = (1/2, 1/2, 1/2)": [134, 151, 162, 172, 186, 223, 240, 268, 272, 278, 282, 291, 322, 363, 381, 414, 436, 453, 468, 473, 543, 556, 637, 679], "q = (1/2, 1/2, 0)": [142, 154, 161, 167, 190, 254, 256, 264, 271, 273, 290, 318, 333, 336, 375, 406, 432, 458, 470, 478, 539, 552, 633, 675], "q = (0, 1/2, 1/2)": [142, 162, 164, 204, 216, 220, 239, 249, 265, 294, 297, 323, 341, 342, 392, 405, 437, 442, 463, 490, 533, 568, 617, 676], "q = (0, 1/2, 0)": [150, 162, 175, 179, 206, 226, 257, 262, 264, 294, 301, 306, 335, 367, 391, 407, 429, 442, 462, 475, 549, 583, 593, 677]}, "dispersion_cm-1": {"(ζ, 0, 0)": {"ζ = 0": [0, 0, 0, 152, 153, 197, 202, 223, 233, 275, 298, 301, 333, 333, 366, 432, 437, 468, 499, 518, 529, 563, 679, 694], "ζ = 1/8*": [24, 24, 42, 152, 156, 197, 201, 225, 233, 273, 297, 301, 333, 334, 368, 420, 445, 469, 498, 520, 529, 561, 679, 695], "ζ = 1/4*": [44, 45, 79, 151, 162, 195, 200, 229, 232, 267, 295, 302, 333, 339, 372, 406, 450, 473, 496, 526, 531, 555, 679, 695], "ζ = 3/8*": [59, 61, 105, 150, 165, 193, 206, 228, 231, 262, 292, 303, 333, 344, 377, 395, 452, 475, 495, 532, 532, 548, 682, 694], "ζ = 1/2": [64, 68, 114, 150, 164, 192, 218, 218, 231, 261, 291, 304, 333, 347, 380, 390, 452, 476, 494, 533, 539, 541, 684, 693]}, "(0, ζ, 0)": {"ζ = 0": [0, 0, 0, 153, 154, 197, 202, 222, 238, 275, 278, 301, 304, 351, 384, 400, 437, 447, 518, 529, 543, 632, 645, 694], "ζ = 1/8*": [35, 42, 85, 155, 167, 195, 212, 220, 248, 279, 290, 300, 306, 348, 388, 396, 436, 444, 507, 522, 549, 629, 638, 692], "ζ = 1/4": [84, 91, 164, 166, 191, 194, 216, 235, 272, 276, 297, 313, 324, 338, 389, 397, 432, 440, 474, 532, 540, 617, 621, 687], "ζ = 3/8*": [126, 140, 174, 186, 209, 217, 231, 256, 266, 293, 295, 318, 328, 355, 390, 405, 429, 438, 458, 505, 543, 596, 602, 680], "ζ = 1/2": [150, 162, 175, 179, 206, 226, 257, 262, 264, 294, 301, 306, 335, 367, 391, 407, 429, 442, 462, 475, 549, 583, 593, 677]}, "(0, 0, ζ)": {"ζ = 0": [0, 0, 0, 152, 155, 197, 214, 222, 233, 275, 279, 301, 307, 333, 387, 400, 437, 453, 499, 518, 529, 556, 687, 694], "ζ = 1/8*": [22, 25, 43, 152, 153, 196, 213, 224, 233, 274, 285, 302, 306, 333, 380, 399, 439, 454, 498, 520, 529, 555, 688, 694], "ζ = 1/4*": [43, 47, 81, 145, 150, 193, 212, 227, 232, 273, 294, 304, 307, 333, 365, 398, 441, 457, 498, 522, 530, 553, 689, 695], "ζ = 3/8*": [62, 64, 108, 134, 147, 190, 213, 231, 232, 272, 292, 306, 316, 332, 351, 396, 440, 461, 497, 525, 530, 552, 691, 696], "ζ = 1/2": [70, 71, 118, 127, 145, 188, 215, 232, 233, 272, 290, 306, 323, 332, 342, 395, 439, 462, 496, 526, 530, 551, 692, 696]}}, "density_of_states": {"bin_width_cm-1": 40, "percent_of_modes": [0, 2, 4, 7, 10, 9, 9, 11, 7, 6, 7, 7, 5, 6, 3, 2, 3, 4]}, "mean_frequency_cm-1": 345, "mean_frequency_by_element_cm-1": {"Na": 227, "Li": 327, "Ir": 194, "O": 446}, "debye_temperature_of_the_mean_frequency_K": 662, "widest_gap_cm-1": 0, "zero_point_energy_meV_per_atom": 64.1, "vibrational_free_energy_meV_per_atom": {"50 K": 64, "100 K": 63, "200 K": 55, "298 K": 39, "600 K": -45, "1000 K": -213}, "vibrational_entropy_J_per_K_mol_atoms": {"50 K": 0.8, "100 K": 3.8, "200 K": 11.7, "298 K": 18.7, "600 K": 33.9, "1000 K": 46.1}, "isochoric_heat_capacity_J_per_K_mol_atoms": {"50 K": 2.1, "100 K": 7.3, "200 K": 15.5, "298 K": 19.5, "600 K": 23.3, "1000 K": 24.3}, "isochoric_specific_heat_at_298_K_J_per_g_K": 0.504, "mean_on_site_force_constant_N_per_m": {"Na": 77, "Li": 47, "Ir": 668, "O": 208}, "rms_displacement_along_one_axis_at_298_K_Å": {"Na": 0.096, "Li": 0.122, "Ir": 0.057, "O": 0.077}, "rms_displacement_along_one_axis_at_0_K_Å": {"Na": 0.06, "Li": 0.09, "Ir": 0.026, "O": 0.053}, "rms_displacement_by_axis_at_298_K_Å": {"Na": {"a": 0.099, "b": 0.095, "c": 0.094}, "Li": {"a": 0.107, "b": 0.137, "c": 0.112}, "Ir": {"a": 0.06, "b": 0.051, "c": 0.059}, "O": {"a": 0.078, "b": 0.076, "c": 0.076}}}, "ground_state": {"method": "r²SCAN", "program": "dft", "energy_above_hull_meV_per_atom": 0, "magnetic_order": "antiferromagnetic"}, "notes_on_the_results": {"notes": ["The zone's boundary is listed only where a wave doubles the cell. The softest mode there has 75% of its kinetic energy on Ir and 18% on O, and moves the atoms mostly along b. Ir moves furthest.", "The spectrum has no gap wider than 6 cm⁻¹.", "The forces are those of its calculated antiferromagnetic order at 0 K.", "The remaining notes are on the crystal's structure and ground state.", "Without a U, the gap in r²SCAN of a compound with moments on an open d shell can be several times too narrow.", "By the formula's charges, its Ir has four 5d electrons, and in an octahedron spin–orbit coupling usually leaves such an ion with no moment (J = 0). So the real crystal may well have no moments on Ir, and no order of them. In our tests K₂OsBr₆ and Ba₂YIrO₆ kept their moments even with the coupling, though both are really non-magnetic (Warzanowski et al., doi:10.1103/PhysRevB.108.125120, 2023; and Hammerath et al., arXiv:1707.06027, 2017)."]}, "run_times": {"this_property": ["r²SCAN single point, 103 runs (spin-polarised): from 11 s (16 atoms, 320 k-points) to 3.0 min (64 atoms, 80 k-points) on 16 vCPUs, summing to 83 min.", "PBEsol+U single point, 4 runs (16 atoms, spin-polarised): from 9 s (30 k-points, light settings) to 15 s (60 k-points) on 4 vCPUs (Intel Xeon), summing to 47 s.", "PBEsol+U single point, 2 runs (16 atoms, spin-polarised): 8 s (216 k-points) and 11 s (240 k-points) on 16 vCPUs (AMD EPYC).", "PBEsol+U search for the lowest filling of the orbitals, 2 runs (16 atoms, 18 k-points, spin-polarised, light settings): 10 to 17 s each on 4 vCPUs (Intel Xeon).", "PBEsol+U relaxation (16 atoms, 120 k-points, spin-polarised, 6 steps): 10 s on 16 vCPUs (AMD EPYC).", "PBEsol+U single point with band energies, 3 runs (16 atoms, 216 k-points, spin-polarised): from 6 s (bands at 11 k-points) to 13 s (bands at 218 k-points) on 16 vCPUs, summing to 29 s.", "PBEsol+U DFPT permittivity and Born charges with their ground state (16 atoms, 120 k-points, further k-points of its own for the field's response, spin-polarised): 28 s on 16 vCPUs (AMD EPYC).", "phonopy, phonon spectrum and thermal properties from given force constants (8 atoms): 3 s on 4 vCPUs (Intel Xeon).", "phonopy, phonon density of states from given force constants (8 atoms): 4 s on 4 vCPUs (Intel Xeon).", "phonopy, phonon dispersion from given force constants (8 atoms): 1 s on 4 vCPUs (Intel Xeon).", "Together these used 23 vCPU-hours."]}}